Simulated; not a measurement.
{"material": "amorphous In₈₂Sn₁₈ oxide", "family": "amorphous oxide semiconductors", "design": {"base": "In", "second": "Sn", "second_percent": 18, "third": null, "third_percent": 0, "fourth": null, "fourth_percent": 0}, "nominal_atomic_percent": {"In": 31.66, "O": 61.39, "Sn": 6.95}, "method": "The learned potential PET-MAD-S 1.6 cooled 6 melts of about 101 atoms (starting temperature 3200 to 3500 K) at 71 to 230 K/ps, with its pressure corrected to DFT's, to 45% of their starting temperature, and then to 300 K in a few ps. r²SCAN+rVV10 then relaxed each glass's atoms and volume at 0 K. Springs kept the hot anions from pairing. So fast a quench leaves more disorder than a real glass has, and the composition may really crystallise or unmix. VASP then calculated the cells in r²SCAN+rVV10 at one k-point, without spin. A cell counts as relaxed if no force is over 0.15 eV/Å. A learned potential proposes how the ions follow a strain or a field, and directions in which it slides are pinned. That can leave one cell's modulus a fifth too high. The moduli are Voigt's averages, an upper bound. Neighbours are counted within 1.32 times the cation's usual distance to its three nearest anions, and their means are over the cations. The mean bond length averages each kind of bond's median. The formation energy is from the elements' crystals and molecules, whose runs had their own cutoff and k-meshes, with no correction. The electrons' responses are plain r²SCAN's. ε∞ is from our DFT code, by perturbation theory on a 3×3×3 mesh, with the cells as VASP had relaxed them. The ions' part of κ is VASP's, with Born charges from a finite field at one k-point. The spectrum is VASP's, of independent electrons on a 3×3×3 mesh, with the empty bands raised by HSE06's shift. Tauc's line is fitted where α is 30,000 to 200,000 per cm, and no gap is given where it ends well below the cells' lowest transitions. The index is at 633 nm, from our DFT code's ε∞, with that spectrum's dispersion.", "check_against_measurements": {"summary": "Against measurements on dense films and bulk glasses of oxides and oxynitrides, this method's mean error, and its root-mean-square error in a change, were: density 1% low and 5% (45 cases); Young's modulus 18% low and 21% (29 cases); index 1% high and 3% (34 cases); dielectric constant κ 3% low and 37% (76 cases); Tauc gap 13% low and 23% (31 cases, and 1 with no value). Over amorphous materials of all sorts, they were 1% high and 2% for 50 bond lengths, and 1% high and 13% for 53 coordination numbers. No formation energy or thermal conductivity was compared. Those cases had ε∞ from VASP's finite field at one k-point, so the index and κ with our DFT code's ε∞ haven't been compared with measurements.", "properties": {"density": {"bar": "met", "least_change_taken_as_resolved": "12%"}, "Young's modulus": {"bar": "missed, with an error in a change of 21% (23% among films), against a bar of 11% and 64% for predicting no change", "least_change_taken_as_resolved": "26%"}, "refractive index": {"bar": "missed, with an error in a change of 4.1% among films, against a bar of 3.5% and 19% for predicting no change", "least_change_taken_as_resolved": "7%"}, "dielectric constant κ": {"bar": "missed, with an error in a change of 37% (45% among films), against a bar of 15% and 90% for predicting no change", "least_change_taken_as_resolved": "57%"}, "mean bond length": {"bar": "missed, with an error in a change of 2.7% among films, against a bar of 2% and 22% for predicting no change", "least_change_taken_as_resolved": "4%"}, "mean coordination number": {"bar": "missed, with an error in a change of 13% (15% among films), against a bar of 10% and 69% for predicting no change", "least_change_taken_as_resolved": "17%"}}}, "density_g_per_cm3": {"mean": 6.841, "standard_error": 0.043, "cells": 6}, "youngs_modulus_gpa": {"mean": 109.643, "standard_error": 5.106, "cells": 6}, "refractive_index": {"mean": 2.186, "standard_error": 0.002, "cells": 4}, "static_dielectric_constant": {"mean": 15.73, "standard_error": 0.338, "cells": 4}, "mean_coordination": {"mean": 5.645, "standard_error": 0.038, "cells": 6}, "mean_bond_length_angstrom": {"mean": 2.14, "standard_error": 0.005, "cells": 6}, "formation_energy_ev_per_atom": {"mean": -1.784, "standard_error": 0.008, "cells": 6}, "reuss_lower_bound_on_youngs_modulus_gpa": 99.431, "neighbours": {"In": {"O": {"number": 5.594, "median_distance_angstrom": 2.156}}, "O": {"In": {"number": 2.887, "median_distance_angstrom": 2.156}, "Sn": {"number": 0.664, "median_distance_angstrom": 2.068}}, "Sn": {"O": {"number": 5.881, "median_distance_angstrom": 2.068}}}, "notes_on_the_results": {"remarks": ["3 of the 6 melts showed Bragg peaks at first, and ended amorphous only when cooled again, faster.", "HSE06's highest filled and lowest empty levels at Γ, which may be a defect's, lie 2.08, 2.02, 2.24, 2.14 eV apart in the cells. It puts the six levels on each side of the gap 1.06 eV further apart, on average, than r²SCAN does.", "No Tauc gap is given, since the fitted line ends below the cells' lowest transitions.", "The cells' own indices are 2.183, 2.184, 2.193, 2.183, and those cells' mean density is 6.821 g/cm³."]}, "run_times": ["r²SCAN response to a field in our DFT code, 4 runs (101 atoms): 29 to 46 s each on one H100."]}